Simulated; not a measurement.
{"formula": "MnNi9Sb2", "space_group": "P4/mmm", "property": "magnetocrystalline anisotropy and orbital moments", "method": {"name": "r²SCAN with spin–orbit coupling, in the projected form, by second variation, summed by tetrahedra", "program": "dft", "known_error": "On 20 ferromagnetic metals in our tests, given their measured structures and orders, it had the measured easy direction for 16 and the anisotropy constant within a factor of two for 10, but another order can reverse its sign. r²SCAN has no unique form for spins that can tilt. On 60 random magnets with small cells, in the DFT code but with smearing, older PAW data and coarser k-meshes, the spin–orbit part in its multicollinear form, which we trust less, differed from the projected form's by a median of 21%, and had the other sign for 6. In the projected form, second variation came within 10% of self-consistent runs for 56 of the 58 of those that had both."}, "notes": ["These values belong to the calculated collinear order, which may well not be the real one, and another order would have others.", "The anisotropy field is 2K/M, the magnetic hardness is √(K/μ₀M²), and the bound on the energy product is for a coercivity as large as that field.", "The anisotropy is for 0 K, and includes the dipolar energy. We haven't tested the orbital moments against measurements.", "An element's sites are numbered as they come in the structure.", "The remaining notes are on the crystal's structure and ground state.", "r²SCAN can give a metal moments that are too large, or that the real one lacks, and can choose the wrong order."], "caution": "The crystal's structure or ground state is in some doubt; see the notes after the results.", "values": {"anisotropy_constant_MJ_per_m3": 0.42, "anisotropy_energy_meV_per_magnetic_atom": 0.19, "easy_axis": "c", "direction_is_clear_of_the_k_point_error": true, "anisotropy_field_T": 2.1, "magnetic_hardness_parameter": 1.46, "bound_on_the_energy_product_kJ_per_m3": 49, "spin_magnetisation_T": 0.5, "orbital_moments_μB": {"spins along c": {"Mn": 0.014, "Ni1": 0.043, "Ni2": 0.022, "Ni3": 0.006, "Ni4": 0.032}, "spins along a": {"Mn": 0.016, "Ni1": 0.048, "Ni2": 0.01, "Ni3": 0.012, "Ni4": 0.026}}}, "structure": {"cell": {"a": 3.661, "c": 10.876}, "sites": [["Mn", "1a", 0, 0, 0], ["Ni", "1c", 0.5, 0.5, 0], ["Ni", "2e", 0, 0.5, 0.5], ["Ni", "2h", 0.5, 0.5, 0.3327], ["Ni", "4i", 0, 0.5, 0.1578], ["Sb", "2g", 0, 0, 0.3267]], "relaxed_in": "r²SCAN", "starting_structure": "a calculated one from the Alexandria database"}, "ground_state": {"method": "r²SCAN", "program": "dft", "energy_above_hull_meV_per_atom": 25, "magnetic_order": "ferromagnetic", "kind_of_order_is_decided_in_this_method": false}, "notes_on_the_results": {"notes": ["Spin–orbit coupling is added to the collinear state by second variation. In r²SCAN the spin moments within atomic spheres are Mn 3.67, Ni1 0.81, Ni2 −0.18, Ni3 0.15, Ni4 0.51 μB. The magnetic atoms are taken to be those of Mn and Ni1.", "The easy axis is c. Spins at right angles to it, along a, cost 0.192 meV per magnetic atom more, so K = 0.42 MJ/m³, to within about 0.02 from the k-points and how they are summed.", "In meV per magnetic atom, the energy along a less that along c is made of +0.245 from spin–orbit coupling in second variation with smearing, +0.018 from removing the smearing and −0.071 from the dipolar fields between the atoms (without a sample's shape). Half the change in each element's spin–orbit energy is Mn +0.017, Ni +0.184, Sb +0.046. That splits what two elements cause together equally between them, and would add up to the first part if second order were exact.", "Orbital moments are means over a site's atoms, projected on orthogonalised (Löwdin) atomic orbitals, in second variation, and positive where parallel to the atom's spin.", "The dipolar part is summed over the spin density of the run without spin–orbit coupling. It leaves out each atom's field on itself, taking an atom to be all the points that lie nearest to it. With touching spheres as the atoms, it would be −0.070 meV per magnetic atom, in place of −0.071.", "In its projected form, r²SCAN sees the spin density only along the direction that is being tested, so a tilt of the spins away from that direction has no exchange field.", "The finest k-mesh has 2,304 points. The directions' energies are summed on it by tetrahedra, which have no smearing but converge more slowly with the k-mesh. The density, the spin and orbital moments and the elements' shares have a Gaussian smearing of 0.1 eV. The PAW data and the cutoff, of 528 eV, are the defaults of the DFT code.", "The remaining notes are on the crystal's structure and ground state.", "The magnetic order is undecided, since the lowest states are too close to rank with confidence."]}, "run_times": {"this_property": ["r²SCAN single point (12 atoms, 288 k-points, spin-polarised): 56 s on 4 vCPUs (Intel Xeon).", "NumPy and SciPy, dipolar sum over the spin density: 8 s on 4 vCPUs (Intel Xeon).", "r²SCAN single point with force-theorem magnetic anisotropy, continued from the converged state (12 atoms, 288 k-points, 2,304-point k-mesh for the non-self-consistent bands, spin-polarised): 8.8 min on 4 vCPUs (Intel Xeon).", "Together these used 40 vCPU-minutes."]}}